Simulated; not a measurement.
{"series": "the reactions of one O vacancy (at O238, a vacancy of O) in a stack of amorphous HfO₂ on amorphous In₃GaZn₂O₈, by the reagent", "what_changes": "the reagent", "about": "These values are gathered from the members' own records, and the series may have further members that aren't given here. A pair of members is compared in the methods that have both. The methods disagree on it if two put it in opposite orders, each by more than any stated margin, and it's otherwise too close to tell if one is within that margin. Signs are counted likewise. A percentage is null where the mean size is within the margin. Agreement between methods doesn't show that they're right.", "quantities": [{"quantity": "the barrier from the start, in eV", "methods_and_checks": ["Plane-wave PAW DFT, with waves that fade out about a cutoff of 510 eV and end at 561, the one k-point (¼, ¼, ¼) and 0.01 eV of Gaussian smearing. A learned potential proposed each route, and r²SCAN and HSE06 each relaxed its ends and its elastic band, unless a member's note says otherwise. The other hybrids are single points on HSE06's path, and the other functionals on r²SCAN's. Each member has its own lowest route, so the partner atoms can differ, as well as what the series changes. A route has a start and an end. Each is this route's own local minimum, with the reactants or the products side by side, and their lowest form can lie well under it. Against 10 measured activation energies of H₂'s reaction with dangling bonds and of the H's loss, with zero-point terms, HSE06 was 0.35 eV off on average (16% of their size). That missed our marks, but beat predicting no change between like cases. The others' mean misses were: HISS 0.36 eV (17%), r²SCAN 0.39 eV (18%). At the Si and Ge of a channel, its barriers counted from H₂ in the gas were on average 0.33 eV too low (21%), and its energies to free an H atom 0.48 eV too high (18%). Some of the measured barriers count from H₂ dissolved in the oxide, which could move that first error by 0.1 eV (6%) either way. Those are all in Si, SiGe, SiC or SiO₂, and no other material's, passivant's or step's energy was checked."], "members": [{"member": "H that leaves", "note": "The step is H in the O vacancy → the vacancy + H on a nearby anion, in a cell of charge +1. In r²SCAN an atom over 5 Å away moves by over 0.4 Å between the ends, so the energies may include a change in the stack itself. In r²SCAN another route's end, with the products placed otherwise, lies 0.31 eV under this one's, so the barrier from there is that much higher. The two paths differ in whether In5–O195, In35–H261, In36–O222 and In5–O260 change, so some of the functionals' spread may come from that.", "HSE06": 1.41, "HISS": 1.68, "r²SCAN": 1.39}, {"member": "a proton that strips its H", "note": "The step is H in the O vacancy + H on a nearby anion → the vacancy + H₂, in a cell of charge +2. The two paths differ in whether In27–O240 changes, so some of the functionals' spread may come from that.", "HSE06": 1.24, "HISS": 1.3, "r²SCAN": 1.18}], "agreement": {"margin": 0.05, "all methods": {"on_each_member's_sign": {"agree": 2, "disagree": 0}, "on_each_pair's_order": {"agree": 1, "disagree": 0}}, "HISS against HSE06": {"on_each_member's_sign": {"agree": 2, "disagree": 0}, "on_each_pair's_order": {"agree": 1, "disagree": 0}, "mean_difference": 0.165, "mean_absolute_difference_as_percent_of_the_mean_size": 12.5, "mean_absolute_difference_in_changes_between_members_as_percent_of_their_mean_size": 123.5}, "r²SCAN against HSE06": {"on_each_member's_sign": {"agree": 2, "disagree": 0}, "on_each_pair's_order": {"agree": 1, "disagree": 0}, "mean_difference": -0.04, "mean_absolute_difference_as_percent_of_the_mean_size": 3.0, "mean_absolute_difference_in_changes_between_members_as_percent_of_their_mean_size": 23.5}}}, {"quantity": "the reverse barrier, in eV", "methods_and_checks": [{"for": ["H that leaves", "a proton that strips its H"], "about": "Plane-wave PAW DFT, with waves that fade out about a cutoff of 510 eV and end at 561, the one k-point (¼, ¼, ¼) and 0.01 eV of Gaussian smearing. A learned potential proposed each route, and r²SCAN and HSE06 each relaxed its ends and its elastic band, unless a member's note says otherwise. The other hybrids are single points on HSE06's path, and the other functionals on r²SCAN's. Each member has its own lowest route, so the partner atoms can differ, as well as what the series changes. A route has a start and an end. Each is this route's own local minimum, with the reactants or the products side by side, and their lowest form can lie well under it. Against 10 measured activation energies of H₂'s reaction with dangling bonds and of the H's loss, with zero-point terms, HSE06 was 0.35 eV off on average (16% of their size). That missed our marks, but beat predicting no change between like cases. The others' mean misses were: HISS 0.36 eV (17%), r²SCAN 0.39 eV (18%). At the Si and Ge of a channel, its barriers counted from H₂ in the gas were on average 0.33 eV too low (21%), and its energies to free an H atom 0.48 eV too high (18%). Some of the measured barriers count from H₂ dissolved in the oxide, which could move that first error by 0.1 eV (6%) either way. Those are all in Si, SiGe, SiC or SiO₂, and no other material's, passivant's or step's energy was checked."}, {"for": ["H₂"], "about": "Plane-wave PAW DFT, with waves that fade out about a cutoff of 510 eV and end at 561, the one k-point (¼, ¼, ¼) and 0.01 eV of Gaussian smearing. A learned potential proposed each route, and r²SCAN and HSE06 each relaxed its ends and its elastic band, unless a member's note says otherwise. The other hybrids are single points on HSE06's path, and the other functionals on r²SCAN's. Each member has its own lowest route, so the partner atoms can differ, as well as what the series changes. A route has a start and an end. Each is this route's own local minimum, with the reactants or the products side by side, and their lowest form can lie well under it. A site alone was relaxed once from the clean stack's structure, with no search for lower forms. Against 10 measured activation energies of H₂'s reaction with dangling bonds and of the H's loss, with zero-point terms, HSE06 was 0.35 eV off on average (16% of their size). That missed our marks, but beat predicting no change between like cases. The others' mean misses were: HISS 0.36 eV (17%), r²SCAN 0.39 eV (18%). At the Si and Ge of a channel, its barriers counted from H₂ in the gas were on average 0.33 eV too low (21%), and its energies to free an H atom 0.48 eV too high (18%). Some of the measured barriers count from H₂ dissolved in the oxide, which could move that first error by 0.1 eV (6%) either way. Those are all in Si, SiGe, SiC or SiO₂, and no other material's, passivant's or step's energy was checked."}], "members": [{"member": "H that leaves", "note": "The step is H in the O vacancy → the vacancy + H on a nearby anion, in a cell of charge +1. In r²SCAN an atom over 5 Å away moves by over 0.4 Å between the ends, so the energies may include a change in the stack itself. In r²SCAN another route's end, with the products placed otherwise, lies 0.31 eV under this one's, so the barrier from there is that much higher. The two paths differ in whether In5–O195, In35–H261, In36–O222 and In5–O260 change, so some of the functionals' spread may come from that.", "HSE06": 0.47, "HISS": 0.53, "r²SCAN": 0.33}, {"member": "H₂", "note": "The step is the O vacancy + H₂ → 2 H on its cations. In HSE06 and r²SCAN an atom over 5 Å away moves by over 0.4 Å between the ends, so the energies may include a change in the stack itself. The two paths differ in whether In9–O218 changes, so some of the functionals' spread may come from that.", "HSE06": 1.18, "HISS": 1.68, "r²SCAN": 1.08, "r²SCAN+rVV10": 1.06, "RPBE": 0.76}, {"member": "a proton that strips its H", "note": "The step is H in the O vacancy + H on a nearby anion → the vacancy + H₂, in a cell of charge +2. The two paths differ in whether In27–O240 changes, so some of the functionals' spread may come from that.", "HSE06": 0.03, "HISS": 0.06, "r²SCAN": 0.05}], "agreement": {"margin": 0.05, "all methods": {"on_each_member's_sign": {"agree": 2, "disagree": 0, "too_close_to_tell": 1}, "on_each_pair's_order": {"agree": 3, "disagree": 0}}, "HISS against HSE06": {"on_each_member's_sign": {"agree": 2, "disagree": 0, "too_close_to_tell": 1}, "on_each_pair's_order": {"agree": 3, "disagree": 0}, "mean_difference": 0.197, "mean_absolute_difference_as_percent_of_the_mean_size": 35.1, "mean_absolute_difference_in_changes_between_members_as_percent_of_their_mean_size": 40.9}, "r²SCAN against HSE06": {"on_each_member's_sign": {"agree": 2, "disagree": 0, "too_close_to_tell": 1}, "on_each_pair's_order": {"agree": 3, "disagree": 0}, "mean_difference": -0.0733, "mean_absolute_difference_as_percent_of_the_mean_size": 15.5, "mean_absolute_difference_in_changes_between_members_as_percent_of_their_mean_size": 13.9}}}, {"quantity": "the reaction energy, in eV", "methods_and_checks": ["Plane-wave PAW DFT, with waves that fade out about a cutoff of 510 eV and end at 561, the one k-point (¼, ¼, ¼) and 0.01 eV of Gaussian smearing. A learned potential proposed each route, and r²SCAN and HSE06 each relaxed its ends and its elastic band, unless a member's note says otherwise. The other hybrids are single points on HSE06's path, and the other functionals on r²SCAN's. Each member has its own lowest route, so the partner atoms can differ, as well as what the series changes. A route has a start and an end. Each is this route's own local minimum, with the reactants or the products side by side, and their lowest form can lie well under it. Against 10 measured activation energies of H₂'s reaction with dangling bonds and of the H's loss, with zero-point terms, HSE06 was 0.35 eV off on average (16% of their size). That missed our marks, but beat predicting no change between like cases. The others' mean misses were: HISS 0.36 eV (17%), r²SCAN 0.39 eV (18%). At the Si and Ge of a channel, its barriers counted from H₂ in the gas were on average 0.33 eV too low (21%), and its energies to free an H atom 0.48 eV too high (18%). Some of the measured barriers count from H₂ dissolved in the oxide, which could move that first error by 0.1 eV (6%) either way. Those are all in Si, SiGe, SiC or SiO₂, and no other material's, passivant's or step's energy was checked."], "members": [{"member": "H that leaves", "note": "The step is H in the O vacancy → the vacancy + H on a nearby anion, in a cell of charge +1. In r²SCAN an atom over 5 Å away moves by over 0.4 Å between the ends, so the energies may include a change in the stack itself. In r²SCAN another route's end, with the products placed otherwise, lies 0.31 eV under this one's, so the barrier from there is that much higher. The two paths differ in whether In5–O195, In35–H261, In36–O222 and In5–O260 change, so some of the functionals' spread may come from that.", "HSE06": 0.94, "HISS": 1.16, "r²SCAN": 1.06}, {"member": "a proton that strips its H", "note": "The step is H in the O vacancy + H on a nearby anion → the vacancy + H₂, in a cell of charge +2. The two paths differ in whether In27–O240 changes, so some of the functionals' spread may come from that.", "HSE06": 1.21, "HISS": 1.24, "r²SCAN": 1.13}], "agreement": {"margin": 0.05, "all methods": {"on_each_member's_sign": {"agree": 2, "disagree": 0}, "on_each_pair's_order": {"agree": 1, "disagree": 0}}, "HISS against HSE06": {"on_each_member's_sign": {"agree": 2, "disagree": 0}, "on_each_pair's_order": {"agree": 1, "disagree": 0}, "mean_difference": 0.125, "mean_absolute_difference_as_percent_of_the_mean_size": 11.6, "mean_absolute_difference_in_changes_between_members_as_percent_of_their_mean_size": 70.4}, "r²SCAN against HSE06": {"on_each_member's_sign": {"agree": 2, "disagree": 0}, "on_each_pair's_order": {"agree": 1, "disagree": 0}, "mean_difference": 0.02, "mean_absolute_difference_as_percent_of_the_mean_size": 9.3, "mean_absolute_difference_in_changes_between_members_as_percent_of_their_mean_size": 74.1}}}]}